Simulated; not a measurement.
{"formula": "Sc2SiO5", "space_group": "C2/c", "property": "relaxed structure and formation energy", "method": {"name": "r²SCAN", "program": "dft", "known_error": "On oxides and halides in our tests, it missed measured formation enthalpies by 0.07 eV per atom and volumes by 1% on average. Its competing phases and elements may have used any of our builds. Put on one zero, their energies agreed within 0.13 meV per atom in nine of ten, but about one magnetic run in fifty ended in another state."}, "notes": ["A learned potential took the relaxation's first steps, and DFT finished it. No distortion of lower symmetry was looked for, except any that an order of spins or orbitals brings, so the crystal may be unstable against one.", "The hull is built from a list of measured and predicted phases of these elements, in the same method. Most of those were relaxed by a learned potential and then loosely by DFT, which in a few left the potential's cell as it was.", "In our tests the cohesive energies of 22 transition metals missed by 0.4 eV per atom on average, and a compound carries its elements' errors in proportion.", "A label such as Sc1 counts that element's sites, in the structure's order.", "The formation energy is relative to hcp Sc (ferromagnetic in r²SCAN, unlike the real metal; the moments lower that metal by about 40 meV per Sc atom), diamond Si and O₂ molecules.", "Our list of phases has no other structure of this formula, so none was compared.", "The relaxed crystal is itself among the listed phases, one from the Materials Project.", "The gap in r²SCAN is typically 20 to 30% too narrow, by our tests."], "values": {"formation_energy_eV_per_atom": -3.556, "energy_above_hull_meV_per_atom": 15, "cohesive_energy_eV_per_atom": 6.92, "band_gap_eV": 5.08, "gap_is_direct": true, "least_direct_gap_eV": 5.08, "density_g_per_cm3": 3.51, "volume_Å3_per_atom": 11.72, "magnetic_order": "none", "dimensions_of_bonding": 3, "is_polar": false, "nearest_neighbours_Å": {"Si–O": 1.62, "Sc–O": 2.0}, "neighbours": {"Sc1": "6 O at 2.00 to 2.34 Å [1 more O at 3.00 Å]", "Sc2": "6 O at 2.03 to 2.22 Å", "Si": "4 O (3 at 1.62 and 1 at 1.63 Å) [SiO₄ tetrahedron, angles 106 to 112°]", "O1": "4 Sc at 2.00 to 2.34 Å", "O2, O3, O4 and O5": "1 Si at 1.62 to 1.63 Å and 2 Sc at 2.08 to 2.23 Å"}, "shortest_distances_of_other_pairs_Å": {"Sc–Si": 3.15, "Sc–Sc": 3.2, "Si–Si": 3.81}, "lowest_mixture_of_other_formulas": [{"formula": "Sc2Si2O7", "space_group": "C2/m", "share_of_atoms": 0.688, "formation_energy_eV_per_atom": -3.441, "structure_is_from": "the Materials Project"}, {"formula": "Sc2O3", "space_group": "Ia-3", "share_of_atoms": 0.312, "formation_energy_eV_per_atom": -3.857, "structure_is_from": "the Materials Project"}], "energy_above_that_mixture_meV_per_atom": 15}, "measured": ["Measured: density 3.49 g/cm³.", "Measured: density 3.52 g/cm³ (monoclinic C2/c, single crystal)."], "structure": {"cell": {"a": 13.664, "b": 6.426, "c": 9.966, "beta": 121.01}, "sites": [["Sc", "8f", 0.0452, 0.2455, 0.4872], ["Sc", "8f", 0.1409, 0.1172, 0.8445], ["Si", "8f", 0.1812, 0.4024, 0.309], ["O", "8f", 0.0137, 0.0956, 0.8927], ["O", "8f", 0.0814, 0.4718, 0.1346], ["O", "8f", 0.1294, 0.2046, 0.3549], ["O", "8f", 0.2021, 0.156, 0.6878], ["O", "8f", 0.2025, 0.4164, 0.934]], "relaxed_in": "r²SCAN", "before_relaxation": {"source": "a calculated one from the Materials Project", "space_group": "C2/c", "cell": {"a": 13.719, "b": 6.435, "c": 9.962, "beta": 121.19}, "sites": [["Sc", "8f", 0.044, 0.2449, 0.4845], ["Sc", "8f", 0.1407, 0.118, 0.8437], ["Si", "8f", 0.1817, 0.4029, 0.3085], ["O", "8f", 0.0146, 0.0963, 0.8937], ["O", "8f", 0.0824, 0.4741, 0.1338], ["O", "8f", 0.1281, 0.205, 0.3511], ["O", "8f", 0.2015, 0.1554, 0.6865], ["O", "8f", 0.2028, 0.4173, 0.9346]]}}, "notes_on_the_results": {"notes": ["Through its 6 O, each Sc shares edges with 4 Sc, and corners with 2 Sc (Sc–O–Sc 111 to 140°) and 4 Si. Through its 4 O, Si shares corners with 8 Sc.", "No moments survive from a start with parallel spins.", "The band gap is direct, at the zone-boundary point k = (0.5, 0.5, 0). The conduction bands are as low at a point near k = (0, 0.47, 0), to within 0.01 eV. Here k is in the reciprocal axes of the conventional cell."]}, "run_times": {"relaxation_and_ground_state": ["The learned potential PET-MAD, first guess at the structure, which DFT may not use (32 atoms): 14 s on 4 vCPUs (Intel Xeon).", "r²SCAN single point, 2 runs (32 atoms): 10 s (30 k-points, spin-polarised) and 10 s (120 k-points) on 16 vCPUs (AMD EPYC).", "r²SCAN relaxation (32 atoms, 30 k-points, 5 steps): 10 s on 16 vCPUs (AMD EPYC).", "r²SCAN single point with band energies, 3 runs (32 atoms, 30 k-points): from 12 s (bands at 46 k-points) to 15 s (bands at 68 k-points) on 16 vCPUs (AMD EPYC), summing to 39 s.", "Together these used 19 vCPU-minutes."]}}